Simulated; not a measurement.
{"formula": "V4Rh5In", "space_group": "P4/mmm", "property": "altermagnetism and spin splitting", "method": {"name": "r²SCAN", "program": "dft", "known_error": "Its classing of a given order agreed with a second analysis for all 137 antiferromagnets in our tests, so it is as sure as the calculated order and structure."}, "notes": ["The remaining notes are on the crystal's structure and ground state.", "r²SCAN can give a metal moments that are too large, or that the real one lacks, and can choose the wrong order."], "caution": "The crystal's structure or ground state is in some doubt; see the notes after the results.", "values": {"is_altermagnet": false, "largest_spin_moment_within_a_sphere_μB": 1.06}, "structure": {"cell": {"a": 2.815, "c": 17.939}, "sites": [["V", "2g", 0, 0, 0.0983], ["V", "2g", 0, 0, 0.2947], ["Rh", "1c", 0.5, 0.5, 0], ["Rh", "2h", 0.5, 0.5, 0.1948], ["Rh", "2h", 0.5, 0.5, 0.3859], ["In", "1b", 0, 0, 0.5]], "relaxed_in": "r²SCAN", "starting_structure": "a calculated one from the Alexandria database"}, "ground_state": {"method": "r²SCAN", "program": "dft", "energy_above_hull_meV_per_atom": 49, "magnetic_order": "antiferromagnetic", "kind_of_order_is_decided_in_this_method": false}, "notes_on_the_results": {"notes": ["In the calculated order, spins are parallel out to 2.81 Å, and opposed in all of the V1–V2 pairs at 3.52 Å and in all of the V1–V1 pairs at 3.53 Å. An element's sites are numbered as they come in the structure. The real crystal's pattern can be another.", "It isn't an altermagnet, since an inversion takes one spin's atoms to the other's, which makes the two spins' bands the same at every k-point. None of the orders that were searched is one.", "The remaining notes are on the crystal's structure and ground state.", "The magnetic order is undecided, since the lowest states are too close to rank with confidence."]}}